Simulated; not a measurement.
{"formula": "La2Rh12Sb7", "space_group": "P-3", "property": "orbital make-up of the electronic states", "method": {"name": "r²SCAN, with Löwdin's projections of the states", "program": "our DFT code", "known_error": "In our tests on 61 crystals, our DFT code and VASP agreed within 0.05 eV on a centre and 1 point on a share nine times in ten, but another choice of orbitals often changes a share by 10 to 60% of itself, and typically moves a centre by 0.1 eV, or by 0.3 for an early metal's d and 0.7 for a metal's p."}, "notes": ["Our DFT code projects the states on free atoms' orbitals, made orthogonal by Löwdin's method, and our own script averages over energy, so counts and shares are approximate.", "A shell's centre is the mean energy of the middle 80% of its filled states, over all its element's atoms, and its marks are the means around their 10% and 90% points. Its count includes its share of the bonds, so a formally empty shell has one too.", "Energies are from the Fermi level, and states are counted down to −12 eV, or −17 for La 5d, Sb 5s and Sb 5p. A shell may have gaps between its marks, so its centre is a mean and needn't be a level. Weight in a distant band can pull a mark far out, and the centre too.", "Densities of states are of both spins, and are converged to about 5%, except beside narrow peaks and in dips. Those at the Fermi level are averaged over about 0.1 eV, so beside a steep edge they take in its tail.", "The rest of the states lies in shells that aren't named, such as most elements' outer s, or in no orbital, as between the atoms. Most metals' empty p shells aren't projected on, so their neighbours' counts and shares take in part of that weight.", "The d shell of La is wide enough to take in part of the neighbours' states, so its weight in the filled states and at the Fermi level can be too high.", "The f shell of La is empty in the free atom, so its count is mixed in from other states, and its weight in the filled states and at the Fermi level depends much on the projection.", "These states are calculated without spin–orbit coupling, which would split Sb 5p."], "structure": {"cell": {"a": 10.474, "c": 4.126}, "sites": [["La", "2d", "1/3", "2/3", 0.2549], ["Rh", "6g", 0.0625, 0.4413, 0.7493], ["Rh", "6g", 0.1205, 0.2637, 0.2571], ["Sb", "1a", 0, 0, 0], ["Sb", "6g", 0.11, 0.7094, 0.7536]], "relaxed_in": "r²SCAN", "starting_structure": "a calculated one from the Alexandria database"}, "values": {"filled_shells": {"La 5d": {"electrons_per_atom": 2.2, "centre_eV": -2.85, "lower_mark_eV": null, "upper_mark_eV": -0.6}, "La 4f": {"electrons_per_atom": 0.2, "centre_eV": -1.97, "lower_mark_eV": -5.0, "upper_mark_eV": -0.3}, "Rh 4d": {"electrons_per_atom": 8.5, "centre_eV": -2.54, "lower_mark_eV": -4.8, "upper_mark_eV": -1.0}, "Sb 5s": {"electrons_per_atom": 1.5, "centre_eV": -10.58, "lower_mark_eV": -11.2, "upper_mark_eV": -6.5}, "Sb 5p": {"electrons_per_atom": 3.2, "centre_eV": -4.38, "lower_mark_eV": -5.9, "upper_mark_eV": -1.5}}, "states_at_the_fermi_level_per_eV_per_atom": 0.76, "mean_states_per_eV_per_atom_in_ranges_from_the_fermi_level": {"−1.5 to 0 eV": 0.82, "−0.3 to 0 eV": 0.75, "0 to 0.3 eV": 0.61, "0 to 1.5 eV": 0.51}, "shares_at_the_fermi_level_percent": {"Rh 4d": 68, "Sb 5p": 15, "La 5d": 9, "Sb 5s": 2, "La 4f": 1, "the rest": 5}, "states_at_the_fermi_level_per_eV_per_atom_of_its_element": {"La 5d": 0.71, "La 4f": 0.086, "Rh 4d": 0.9, "Sb 5s": 0.051, "Sb 5p": 0.35}}, "ground_state": {"method": "r²SCAN", "program": "our DFT code", "energy_above_hull_meV_per_atom": 0, "magnetic_order": "none"}, "notes_on_the_results": {"notes": ["Part of La 5d lies far down, among the s bands, which pull its lower mark down to −7.8 eV, so that isn't given as a value.", "Within 1.5 eV of the Fermi level the density of states, per eV and atom and averaged over about 0.1 eV, is highest (2.05) at the lower end of that range. Within 1.5 eV of the Fermi level it is lowest (0.34) at −0.50 eV."]}, "run_times": {"this_property": ["Our DFT code, r²SCAN single point with density of states (21 atoms, 144 k-points, 1,024-point k-mesh for the density of states): 1.9 min on 16 vCPUs (Intel Xeon)."]}}